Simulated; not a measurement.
{"formula": "C8H12HgN2S2", "space_group": "C2/c", "property": "Bader charges", "method": {"name": "r²SCAN+rVV10, with Bader's analysis of the density", "program": "our DFT code", "known_error": "In our tests on over 100 crystals, our DFT code's and VASP's mean charges of an element differed by 0.01 e in the median, and by about 0.3 e at most, in perchlorates, where our DFT code's match a calculation with all the electrons."}, "notes": ["Sites are numbered by element in the order of the structure's list, and are given only where an element's atoms differ by 0.05 e or more.", "A Bader charge is not an oxidation state: in a salt it's usually smaller, and in an alloy it also counts how the atoms share the space.", "Our own script averages the atoms' charges, and gives any maximum of the density on a bond between two like atoms of a non-metal or metalloid to those atoms.", "The values leave out spin–orbit coupling.", "The remaining notes are on the crystal's structure and ground state.", "The gap in r²SCAN+rVV10 is typically 20 to 30% too narrow, by our tests."], "values": {"mean_charges_e": {"N": -1.11, "H": 0.16, "Hg": 0.59, "C": 0.03, "S": -0.27}, "charges_of_unlike_sites_e": {"H1": 0.41, "H2": 0.01, "H3": 0.04, "H4": 0.39, "H5": 0.05, "H6": 0.06, "C1": 0.35, "C2": -0.04, "C3": -0.15, "C4": -0.04}, "mean_basin_volumes_Å3": {"N": 13.5, "H": 5.6, "Hg": 23.5, "C": 10.1, "S": 27.7}}, "structure": {"cell": {"a": 12.804, "b": 7.005, "c": 11.581, "beta": 101.73}, "sites": [["N", "8f", 0.0601, 0.2366, 0.1536], ["H", "8f", 0.0487, 0.2546, 0.0646], ["H", "8f", 0.0341, 0.0638, 0.6616], ["H", "8f", 0.0812, 0.0805, 0.3666], ["H", "8f", 0.1401, 0.2152, 0.1809], ["H", "8f", 0.1416, 0.4452, 0.6085], ["H", "8f", 0.2166, 0.1416, 0.6925], ["Hg", "4e", 0, 0.5305, 0.25], ["C", "8f", 0.0005, 0.0718, 0.1845], ["C", "8f", 0.1889, 0.3597, 0.5604], ["C", "8f", 0.2064, 0.4246, 0.4517], ["C", "8f", 0.2312, 0.1876, 0.6077], ["S", "8f", 0.1522, 0.3554, 0.8929]], "relaxed_in": "r²SCAN+rVV10", "starting_structure": "a measured one from the Crystallography Open Database"}, "ground_state": {"method": "r²SCAN+rVV10", "program": "our DFT code", "energy_above_hull_meV_per_atom": 149, "magnetic_order": "none"}, "run_times": {"this_property": ["Our DFT code, r²SCAN+rVV10 single point with Bader charges (50 atoms, 100 k-points): 22 s on 16 vCPUs (AMD EPYC)."]}}